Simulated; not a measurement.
{"material": "amorphous Ti₀.₉Sm₀.₁O₁.₁₉N₀.₅₁ on monolayer MoS₂", "family": "amorphous insulators on monolayer channels", "design": {"channel": "MoS2", "host": "Ti", "guest": "Sm", "share": 0.1, "nitrogen": 0.3}, "what": "one periodic stack of amorphous Ti₀.₉Sm₀.₁O₁.₁₉N₀.₅₁ and monolayer MoS₂, with two interfaces", "formula": "Mo12Sm4Ti37H8N22O51S24", "method": "A stack is periodic, with one perfect trigonal prismatic sheet of 12 formula units between the two faces of a film of the insulator. The film was melted and quenched alone by the learned potential PET-MAD, with every mass set to 25 u, and four hydrogens on each face, which extra anions balance (two H₂O in an oxide). Restraints kept it within 21 Å, the anions apart, and each hydrogen on an anion near its face. That potential, with D3's dispersion, laid the sheet on the film and set the stack's height. Then r²SCAN+rVV10 relaxed its atoms for up to about eight steps at Γ, and r²SCAN at one other k-point lined up the sheet and the film's middle by the potentials at their atoms. The insulator's edges are medians over 6 cells of the glass alone, which PET-MAD quenched and r²SCAN relaxed. They are from PBE0 with 1/ε∞ of exact exchange, in one snapshot of PET-MAD's zero-point and 300 K vibrations. The sheet is cut from the 2H crystal, as r²SCAN+rVV10 relaxes that. Its edges are the free sheet's in HSE06, each moved as spin–orbit coupling moves r²SCAN's. The code is our DFT code, but for the crystal, the spin–orbit shifts and the glass's ε∞, which are VASP's.", "check_against_measurements": {"summary": "This method failed its check, against 20 barriers for holes by photoemission on MoS₂ and WS₂ of one or more layers. A change of insulator was 1.31 eV off (root mean square), where 0.5 was allowed and predicting no change gives 1.28. The values were 1.0 eV off, and the worst, one each of TiO₂ and ZnO, 2.5 eV. Three changes of channel on silica were 0.95 eV off, against 0.57. Six conduction edges by internal photoemission were from 0.4 eV too low to 1.4 eV too high. These figures are from before hydrogen was tethered to the anions in the melt. The channel's gap, which the barrier for electrons subtracts, is unchecked, as are the density, the permittivity and the bonds.", "properties": {}}, "known_limit": "Where our DFT code holds a lanthanide's 4f shell in the core, it uses pslibrary's PAW files with an added f projector. That projector was set by agreement with VASP, so a repeat in VASP isn't wholly independent.", "caveats": ["The barriers rest on the dipoles of the film's faces, which the potential and the assumed amount of hydrogen set, and the standard errors leave that out. The potential feels no long-range field, and nothing keeps a film unpolarised. So a stack's barriers are for the film's middle, between faces whose own can differ by 2 eV. An insulator that is grown on a sheet may meet it quite differently, and its screening of the sheet's gap isn't included.", "A stack has a gap if r²SCAN gives it over 0.3 eV at its one k-point. The others are averaged in, and the mean is unsound if they are the majority.", "The learned potential treated Sm as Y. DFT has Sm with its 4f shell in the core, so the edges leave out any 4f levels.", "By our own rule, a cell is partly crystallised if its cations' strongest Bragg peak is over half a perfect crystal's. Glassy ones have 0.15 to 0.4 of it, and some lie between.", "The hybrid's gaps of these glasses can miss those of real films by about 2 eV either way. Silica's is 9.9 eV against a measured 8.9 (Afanas'ev and Stesmans, 2000).", "The quick quench leaves defects in some films, such as molecules of water, or silicon with under four anions."], "against_photoemission": "This very pair wasn't compared. In the check's TiO₂ on monolayer MoS₂, the barrier for holes is within 0.1 eV of one group's measured value. In the check's TiO₂ on multilayer MoS₂, the barrier for holes is 2.49 eV above one group's measured value. Those two groups' measurements conflict by about 2.5 eV, once the calculated change with thickness is allowed for. Nitrogen moves the valence edge, and this design may miss by another amount.", "this_stack": {"electron_barrier_ev": 0.498, "hole_barrier_ev": 0.658, "r2scan_gap_at_one_k_point_ev": 1.926}, "mean_of_all_stacks": {"electron_barrier_ev": 0.571, "hole_barrier_ev": 0.584, "percent_with_a_gap": 93.75}, "partly_crystallised": false, "strongest_bragg_peak_of_the_cations": 0.242, "closest_pair_across_without_hydrogen": {"atoms": "S–O", "angstrom": 3.03}, "hydrogens_on_no_anion": 0, "oxygens_with_two_or_more_hydrogens": 2, "quench_ps": 14.1, "structure_from_learned_potential": {"lattice_angstrom": [[11.0, 0.0, 0.0], [-5.5, 9.526, 0.0], [0.0, 0.0, 24.672]], "sites_fractional": [["Mo", 0.1735, 0.6747, 0.0471], ["S", 0.8409, 0.3419, 0.9839], ["S", 0.8403, 0.3426, 0.1087], ["Mo", 0.34, 0.0083, 0.0473], ["S", 0.0065, 0.6763, 0.9844], ["S", 0.0067, 0.6747, 0.1098], ["Mo", 0.1731, 0.1749, 0.0475], ["S", 0.8402, 0.8423, 0.9845], ["S", 0.8398, 0.8422, 0.1107], ["Mo", 0.3405, 0.5079, 0.0476], ["S", 0.0069, 0.1744, 0.9843], ["S", 0.0066, 0.175, 0.1104], ["Mo", 0.5069, 0.8417, 0.0474], ["S", 0.1742, 0.5075, 0.9848], ["S", 0.1733, 0.5081, 0.1103], ["Mo", 0.5067, 0.3413, 0.0472], ["S", 0.1733, 0.0085, 0.9846], ["S", 0.1737, 0.0088, 0.1105], ["Mo", 0.6735, 0.675, 0.0474], ["S", 0.3398, 0.3413, 0.9844], ["S", 0.3404, 0.3413, 0.1104], ["Mo", 0.8402, 0.0085, 0.0475], ["S", 0.5068, 0.6751, 0.9844], ["S", 0.5069, 0.6756, 0.1106], ["Mo", 0.6727, 0.1741, 0.0467], ["S", 0.3404, 0.8418, 0.9844], ["S", 0.3402, 0.8419, 0.1102], ["Mo", 0.8396, 0.5088, 0.0467], ["S", 0.5058, 0.1745, 0.984], ["S", 0.5067, 0.1751, 0.1101], ["Mo", 0.0064, 0.8421, 0.0476], ["S", 0.6728, 0.5085, 0.984], ["S", 0.6733, 0.5079, 0.11], ["Mo", 0.0074, 0.3408, 0.0472], ["S", 0.6734, 0.0073, 0.9841], ["S", 0.6733, 0.0088, 0.1103], ["O", 0.6726, 0.8742, 0.7643], ["N", 0.0608, 0.348, 0.7793], ["N", 0.9771, 0.1899, 0.5404], ["Ti", 0.9483, 0.0901, 0.4549], ["Ti", 0.0279, 0.4865, 0.7493], ["N", 0.8969, 0.9411, 0.5118], ["O", 0.2254, 0.9375, 0.6287], ["Ti", 0.2808, 0.2993, 0.4065], ["N", 0.0505, 0.0268, 0.6213], ["O", 0.647, 0.428, 0.8246], ["N", 0.6439, 0.1828, 0.5221], ["Ti", 0.6933, 0.0502, 0.3812], ["O", 0.8246, 0.5161, 0.6167], ["N", 0.7228, 0.1572, 0.6359], ["O", 0.4199, 0.6728, 0.6455], ["N", 0.2438, 0.2745, 0.8051], ["Sm", 0.2513, 0.7453, 0.6693], ["Ti", 0.697, 0.5036, 0.3675], ["Ti", 0.0877, 0.0337, 0.3553], ["Ti", 0.2579, 0.4725, 0.7929], ["O", 0.6357, 0.5734, 0.6506], ["O", 0.0969, 0.782, 0.4492], ["Ti", 0.8172, 0.8754, 0.7988], ["O", 0.881, 0.7755, 0.6447], ["Ti", 0.9423, 0.5431, 0.5499], ["O", 0.4856, 0.934, 0.6841], ["O", 0.9269, 0.0578, 0.825], ["N", 0.8299, 0.2196, 0.3441], ["O", 0.6414, 0.1364, 0.753], ["N", 0.8862, 0.6926, 0.5389], ["Ti", 0.4476, 0.0591, 0.7256], ["O", 0.4938, 0.7897, 0.4905], ["Sm", 0.1533, 0.4073, 0.5031], ["Ti", 0.8272, 0.3546, 0.6459], ["O", 0.281, 0.4478, 0.4312], ["Ti", 0.2062, 0.7905, 0.5215], ["O", 0.0929, 0.7021, 0.5911], ["O", 0.8709, 0.4481, 0.7947], ["O", 0.5304, 0.0401, 0.4094], ["O", 0.004, 0.737, 0.8217], ["Ti", 0.7123, 0.6014, 0.5811], ["O", 0.0525, 0.512, 0.38], ["O", 0.9177, 0.6777, 0.2356], ["Ti", 0.789, 0.1571, 0.5589], ["O", 0.6294, 0.7158, 0.561], ["O", 0.7281, 0.7393, 0.4487], ["O", 0.7284, 0.4003, 0.7051], ["Ti", 0.5408, 0.9823, 0.4819], ["O", 0.4126, 0.4952, 0.7492], ["Ti", 0.7917, 0.8207, 0.3595], ["N", 0.2692, 0.0766, 0.3898], ["O", 0.9077, 0.3666, 0.5759], ["Ti", 0.4478, 0.6956, 0.5734], ["Ti", 0.9255, 0.802, 0.4712], ["Ti", 0.2518, 0.1273, 0.6428], ["N", 0.9788, 0.9327, 0.7452], ["Ti", 0.4743, 0.1944, 0.3825], ["O", 0.2681, 0.9172, 0.7439], ["O", 0.1175, 0.6146, 0.8769], ["N", 0.2881, 0.2044, 0.572], ["O", 0.3903, 0.3396, 0.66], ["Ti", 0.07, 0.8218, 0.7575], ["O", 0.6864, 0.9042, 0.3461], ["Ti", 0.4189, 0.3861, 0.588], ["Ti", 0.9152, 0.9602, 0.6771], ["O", 0.1195, 0.9277, 0.526], ["N", 0.3677, 0.9662, 0.5036], ["Sm", 0.4802, 0.0311, 0.5963], ["N", 0.5884, 0.4293, 0.5478], ["O", 0.2241, 0.6059, 0.7476], ["O", 0.3447, 0.7912, 0.5784], ["Ti", 0.7287, 0.2769, 0.2974], ["Ti", 0.7076, 0.0393, 0.6982], ["O", 0.6606, 0.3422, 0.4119], ["Ti", 0.3634, 0.3061, 0.7405], ["N", 0.0156, 0.6692, 0.7103], ["N", 0.7648, 0.6681, 0.7528], ["Ti", 0.6852, 0.3275, 0.775], ["O", 0.8428, 0.4619, 0.4848], ["N", 0.1092, 0.5912, 0.5013], ["O", 0.4617, 0.3565, 0.3691], ["O", 0.4684, 0.2268, 0.7633], ["Ti", 0.08, 0.101, 0.5468], ["O", 0.1897, 0.1739, 0.7117], ["O", 0.7633, 0.252, 0.229], ["Ti", 0.0136, 0.3252, 0.3724], ["Ti", 0.0318, 0.8397, 0.5961], ["O", 0.7648, 0.4569, 0.3093], ["N", 0.9582, 0.9466, 0.4102], ["Sm", 0.5729, 0.6868, 0.7069], ["N", 0.1673, 0.1753, 0.4725], ["O", 0.7224, 0.898, 0.6617], ["O", 0.9775, 0.2827, 0.4424], ["O", 0.8602, 0.6278, 0.4059], ["O", 0.6419, 0.9684, 0.5564], ["N", 0.9442, 0.9005, 0.3087], ["O", 0.438, 0.1397, 0.6638], ["O", 0.5463, 0.1702, 0.3171], ["O", 0.8997, 0.1141, 0.7113], ["O", 0.6722, 0.6411, 0.339], ["O", 0.3148, 0.5556, 0.8569], ["Ti", 0.9993, 0.585, 0.4346], ["N", 0.1165, 0.2227, 0.3603], ["Ti", 0.0494, 0.1684, 0.7732], ["O", 0.3444, 0.5016, 0.5589], ["Ti", 0.6368, 0.3323, 0.4911], ["O", 0.9846, 0.4055, 0.682], ["Ti", 0.694, 0.8415, 0.4974], ["Ti", 0.2669, 0.0651, 0.4684], ["O", 0.4417, 0.2241, 0.4649], ["N", 0.7408, 0.0171, 0.4509], ["O", 0.7692, 0.7424, 0.8534], ["Ti", 0.7982, 0.6117, 0.8201], ["Ti", 0.8193, 0.6058, 0.6919], ["H", 0.7477, 0.2719, 0.1925], ["H", 0.945, 0.8458, 0.2751], ["H", 0.8644, 0.6021, 0.2612], ["H", 0.9921, 0.6629, 0.2232], ["H", 0.0346, 0.5352, 0.8912], ["H", 0.0851, 0.6725, 0.8584], ["H", 0.2756, 0.2657, 0.843], ["H", 0.2533, 0.5895, 0.8714]]}, "structure_after_r2scan": {"lattice_angstrom": [[11.0, 0.0, 0.0], [-5.5, 9.526, 0.0], [0.0, 0.0, 24.672]], "sites_fractional": [["Mo", 0.2323, 0.7301, 0.0284], ["S", 0.8995, 0.3964, 0.9639], ["S", 0.8973, 0.3953, 0.0905], ["Mo", 0.399, 0.063, 0.0271], ["S", 0.0669, 0.7302, 0.9647], ["S", 0.0644, 0.7294, 0.0912], ["Mo", 0.2324, 0.2298, 0.0271], ["S", 0.9002, 0.8972, 0.9641], ["S", 0.8984, 0.8962, 0.0906], ["Mo", 0.3992, 0.5627, 0.0278], ["S", 0.0657, 0.2302, 0.9638], ["S", 0.0657, 0.2289, 0.0907], ["Mo", 0.5656, 0.896, 0.0274], ["S", 0.2317, 0.5636, 0.9658], ["S", 0.2323, 0.5624, 0.0914], ["Mo", 0.566, 0.3962, 0.0264], ["S", 0.2317, 0.0626, 0.9638], ["S", 0.2328, 0.0635, 0.0905], ["Mo", 0.7326, 0.73, 0.0269], ["S", 0.3989, 0.3966, 0.9637], ["S", 0.4, 0.3956, 0.0904], ["Mo", 0.8992, 0.063, 0.0271], ["S", 0.5645, 0.7289, 0.9642], ["S", 0.5665, 0.7297, 0.0907], ["Mo", 0.7317, 0.2288, 0.0267], ["S", 0.3982, 0.8952, 0.9643], ["S", 0.3999, 0.8975, 0.091], ["Mo", 0.899, 0.563, 0.0273], ["S", 0.5651, 0.2287, 0.9632], ["S", 0.5659, 0.2301, 0.09], ["Mo", 0.0655, 0.8965, 0.0276], ["S", 0.7341, 0.5641, 0.9632], ["S", 0.7317, 0.5626, 0.09], ["Mo", 0.0652, 0.3956, 0.0279], ["S", 0.7321, 0.0618, 0.9635], ["S", 0.7323, 0.0631, 0.0903], ["O", 0.6584, 0.8756, 0.7717], ["N", 0.0777, 0.3272, 0.7859], ["N", 0.9495, 0.1719, 0.5462], ["Ti", 0.9215, 0.0725, 0.4586], ["Ti", 0.0372, 0.4592, 0.763], ["N", 0.8761, 0.9271, 0.5168], ["O", 0.2062, 0.9247, 0.6346], ["Ti", 0.2526, 0.2796, 0.4105], ["N", 0.0286, 0.0151, 0.6261], ["O", 0.6679, 0.4204, 0.8372], ["N", 0.6271, 0.1704, 0.5274], ["Ti", 0.6693, 0.0391, 0.3839], ["O", 0.809, 0.5044, 0.6265], ["N", 0.7107, 0.1538, 0.6462], ["O", 0.3976, 0.6522, 0.648], ["N", 0.249, 0.2417, 0.8092], ["Sm", 0.2255, 0.7199, 0.6768], ["Ti", 0.6782, 0.4906, 0.3733], ["Ti", 0.0605, 0.0072, 0.3621], ["Ti", 0.2745, 0.4459, 0.7954], ["O", 0.6305, 0.5716, 0.6626], ["O", 0.0724, 0.7685, 0.4552], ["Ti", 0.8, 0.8733, 0.8074], ["O", 0.8775, 0.7668, 0.6572], ["Ti", 0.9198, 0.5299, 0.5576], ["O", 0.4588, 0.9175, 0.6913], ["O", 0.9245, 0.0488, 0.8354], ["N", 0.812, 0.2101, 0.3483], ["O", 0.6224, 0.1083, 0.7616], ["N", 0.8625, 0.6807, 0.548], ["Ti", 0.4243, 0.0296, 0.7409], ["O", 0.476, 0.7801, 0.4988], ["Sm", 0.1238, 0.3904, 0.5077], ["Ti", 0.8254, 0.353, 0.657], ["O", 0.2357, 0.4252, 0.4273], ["Ti", 0.1863, 0.7785, 0.5289], ["O", 0.0704, 0.6884, 0.5977], ["O", 0.8576, 0.3613, 0.7964], ["O", 0.5113, 0.0321, 0.4165], ["O", 0.9715, 0.7076, 0.8364], ["Ti", 0.6918, 0.5866, 0.5912], ["O", 0.0306, 0.4987, 0.3871], ["O", 0.8627, 0.6568, 0.228], ["Ti", 0.7714, 0.1489, 0.5695], ["O", 0.6078, 0.699, 0.5677], ["O", 0.7029, 0.7235, 0.4547], ["O", 0.7154, 0.3892, 0.7166], ["Ti", 0.5265, 0.9772, 0.4887], ["O", 0.4252, 0.4583, 0.7533], ["Ti", 0.7581, 0.8062, 0.3679], ["N", 0.2475, 0.0594, 0.3978], ["O", 0.8953, 0.3585, 0.5842], ["Ti", 0.4238, 0.677, 0.5764], ["Ti", 0.9034, 0.785, 0.4765], ["Ti", 0.2271, 0.1085, 0.6463], ["N", 0.9661, 0.9239, 0.7558], ["Ti", 0.4518, 0.1789, 0.3874], ["O", 0.2438, 0.8895, 0.7589], ["O", 0.0874, 0.5589, 0.8452], ["N", 0.2727, 0.1727, 0.5727], ["O", 0.3682, 0.3256, 0.6577], ["Ti", 0.0442, 0.799, 0.7705], ["O", 0.6581, 0.8919, 0.3476], ["Ti", 0.391, 0.3598, 0.5865], ["Ti", 0.902, 0.9496, 0.6857], ["O", 0.0968, 0.9127, 0.5312], ["N", 0.3469, 0.9524, 0.509], ["Sm", 0.4571, 0.0249, 0.6061], ["N", 0.5742, 0.4162, 0.555], ["O", 0.2429, 0.5798, 0.7515], ["O", 0.3227, 0.7764, 0.5838], ["Ti", 0.7127, 0.268, 0.3007], ["Ti", 0.7026, 0.0343, 0.7087], ["O", 0.6393, 0.3317, 0.4178], ["Ti", 0.3652, 0.2697, 0.7401], ["N", 0.9968, 0.6538, 0.7236], ["N", 0.756, 0.6665, 0.7652], ["Ti", 0.6793, 0.3051, 0.7853], ["O", 0.8241, 0.4492, 0.4918], ["N", 0.088, 0.5824, 0.5078], ["O", 0.4345, 0.3361, 0.3739], ["O", 0.461, 0.2006, 0.7808], ["Ti", 0.0537, 0.0832, 0.5507], ["O", 0.1776, 0.1562, 0.716], ["O", 0.7464, 0.248, 0.2305], ["Ti", 0.9961, 0.3126, 0.3782], ["Ti", 0.0094, 0.825, 0.6029], ["O", 0.7479, 0.4466, 0.3146], ["N", 0.9335, 0.9258, 0.4172], ["Sm", 0.5441, 0.6782, 0.7156], ["N", 0.1448, 0.1675, 0.4787], ["O", 0.7121, 0.8894, 0.6697], ["O", 0.9443, 0.2601, 0.4463], ["O", 0.8359, 0.6123, 0.4133], ["O", 0.6271, 0.9617, 0.5621], ["N", 0.9141, 0.8769, 0.3166], ["O", 0.4021, 0.1273, 0.6847], ["O", 0.5336, 0.1575, 0.3231], ["O", 0.8902, 0.1041, 0.72], ["O", 0.6427, 0.6257, 0.3488], ["O", 0.3471, 0.5452, 0.8565], ["Ti", 0.9787, 0.5727, 0.4411], ["N", 0.0839, 0.1929, 0.3661], ["Ti", 0.0553, 0.1422, 0.7828], ["O", 0.3252, 0.4838, 0.5595], ["Ti", 0.6187, 0.3198, 0.4966], ["O", 0.9917, 0.4138, 0.6895], ["Ti", 0.6708, 0.8253, 0.5041], ["Ti", 0.2498, 0.0543, 0.4766], ["O", 0.4234, 0.2131, 0.4707], ["N", 0.7178, 0.9958, 0.4526], ["O", 0.7355, 0.7432, 0.8633], ["Ti", 0.7734, 0.6133, 0.8354], ["Ti", 0.799, 0.5924, 0.7044], ["H", 0.7453, 0.2837, 0.1952], ["H", 0.8951, 0.825, 0.2804], ["H", 0.8249, 0.5881, 0.2571], ["H", 0.9515, 0.6642, 0.2194], ["H", 0.0209, 0.4781, 0.8663], ["H", 0.0507, 0.6266, 0.8482], ["H", 0.2973, 0.2412, 0.8444], ["H", 0.2951, 0.5827, 0.875]]}, "definitions": "The barrier for holes is the channel's valence edge less the insulator's, and that for electrons is the insulator's conduction edge less the channel's. By our own rule, the glass's valence edge passes over one filled level for every 20 anions, which in oxides usually puts it 0.2 to 0.7 eV under the highest, and with nitrogen can put it further. Its conduction edge passes over up to as many empty levels that are spread over fewer than ten atoms.", "run_times": ["r²SCAN and HSE06 on the channel in our DFT code, 2 runs (3 to 12 atoms): 8 to 30 s each on 16 vCPUs (AMD EPYC, Intel Xeon).", "melt, quench and vibrations of the glass with PET-MAD, 6 runs (105 atoms): 2,198 to 2,518 s each on 4 vCPUs (AMD EPYC).", "r²SCAN relaxation of the glass in our DFT code, 6 runs (105 atoms): 183 to 1,029 s each on 16 vCPUs (AMD EPYC, Intel Xeon).", "levels of the glass in our DFT code, once with HSE06 and twice with dielectric-dependent PBE0, 6 runs (105 atoms): 328 to 604 s each on 16 vCPUs (AMD EPYC, Intel Xeon).", "melt and quench of the film with PET-MAD, 16 runs (122 atoms): 1,576 to 4,232 s each on 4 vCPUs (AMD EPYC).", "relaxation of the sheet on the film with PET-MAD and D3, 16 runs (158 atoms): 434 to 843 s each on 4 vCPUs (AMD EPYC).", "r²SCAN+rVV10 relaxation of the stack in our DFT code, 16 runs (158 atoms): 72 to 212 s each on 16 vCPUs (AMD EPYC, Intel Xeon)."]}